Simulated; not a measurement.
{"material": "amorphous In₂O₃", "defect": "Ge in place of In", "method": "These results are calculated by density functional theory, in the hybrid HSE06 unless a key names another functional. The film is modelled by 6 periodic cells, with no surface, which were chosen from 8 for a low energy and a wide gap. First the learned potential PET-MAD-S 1.6 quenched them from the melt at about 60 K/ps, with springs to keep hot anions from pairing. r²SCAN then aged each by keeping whichever of over 100 local disturbances lowered it, and r²SCAN+rVV10 relaxed it to zero stress. Plain r²SCAN then relaxed its atoms once more. Each site is a random In atom of a cell. The film only relaxes about the defect, and isn't melted or annealed with it, so an impurity that was there during growth may be bonded otherwise. Our plane-wave PAW DFT code relaxed each charge at fixed volume and spin, first in r²SCAN (500 eV) from distorted starts and from the neighbouring charges' structures, and then in HSE06 (450 eV) from the best of those, at the k-point (¼, ¼, ¼), with Γ too for the band edges. Spin–orbit coupling and zero-point motion are left out. Charged cells have Kumagai and Oba's correction, and vertical levels that of Gake et al., both in our own code, with the film's dielectric constants from perturbation theory in r²SCAN, at Γ in one to three of its cells.", "known_error": "In our tests, mostly on vacancies, H and main-group guests in oxides and nitrides, a site's thermodynamic level in HSE06 moved by 0.05 eV in VASP at the same structures (root mean square), by 0.2 in a cell four times as large, and by 0.2 with 60% more starts, which moved a mean of six sites by 0.1. Most hardly moved, and a few by 1 eV or more. Those starts moved HSE06's vertical levels by 0.4 eV, and formation energies in both HSE06 and r²SCAN by 0.2, apart from two sites in Si₃N₄. Where we compared them, HSE06's gaps of such cells lay from about 1.5 eV under measured ones (SiO₂ and AlN) to about 1 over (Nb₂O₅), so whether a level near an edge is in a real film's gap isn't settled.", "check_against_measurements": "In HSE06, eleven vertical levels in amorphous oxides were 0.9 eV from measured absorption, photoemission and detrapping energies (root mean square), which misses our bar of 0.6, though an absorption also has the attraction that these leave out. The error in a change was 1.2 eV, against 2.1 for predicting none. HSE06's thermodynamic levels in two silicate glasses failed against redox potentials in melts: under 80% of pairs were in order, and changes were worse than predicting none. A melt compensates each charge and these cells don't, and the errors follow the defect's charge, by about 1 eV for each unit.", "definitions": "A level is the Fermi level at which two relaxed charges are equal in energy, whatever barrier lies between them. A vertical level keeps the atoms of its first charge, and has no attraction between electron and hole. Each method's edges are its own highest filled and lowest empty levels of the same cell with nothing added. They can be tail states, and they and the film's own traps can lie on the miscoordinated atoms that a fast quench leaves. U is the level at which a charge gains an electron less that at which it loses one. It is given only at sites where every carrier is on or beside the defect, and the spin on the Ge changes in both steps with no bond between anions made or broken, so its mean needn't be the difference of the mean levels. A carrier counts as spread if under about half of it lies in a sphere of 15 atoms' volume. So small a cell can't hold a shallow, hydrogen-like state. A state with no unpaired electron is spin-restricted. Each method has its own state of each charge, which is the lowest that it found, except that one with a spread carrier has to be 0.7 eV lower to count, and one with a carrier trapped elsewhere 0.5 eV. Charges that weren't tried can be lower, as the film itself can trap further carriers. A bond is any contact within 0.45 Å of the covalent radii's sum that no third atom bridges at over 80°. Formation energies have the Fermi level at the method's own valence edge, and exchange atoms with Ge and tetragonal In. They leave out what the glass itself gained, where undoing the defect shows a gain. If the Ge held all the change, its formal valence would be the charge plus 3. An atom's spin or share is that in its Voronoi cell.", "charges_tried": ["+1", "0", "−1"], "site": "5 of 6", "place_angstrom": [8.24, 7.45, 10.25], "bonds_of_the_In_that_was_there_in_r2scan": "O at 2.02, O at 2.04, O at 2.04, O at 2.06 Å", "the_host_cells_atoms_by_number_of_bonds_in_r2scan": {"In": {"4": 1, "5": 16, "6": 25}, "O": {"3": 18, "4": 45}}, "structure_before_relaxing_made_from_the_r2scan_host": {"lattice_angstrom": [[11.082, 0.088, -0.515], [0.084, 11.219, 0.023], [-0.516, 0.017, 11.372]], "positions_angstrom": {"In1": [3.21, 7.1, 1.6], "In2": [7.76, 7.06, 2.15], "In3": [7.23, 2.77, 7.62], "In4": [1.59, 1.68, 11.07], "In5": [4.67, 5.06, 7.81], "In6": [4.17, 2.0, 8.85], "In7": [0.44, 5.51, 0.31], "In8": [4.69, 6.57, 4.82], "In9": [-0.03, 9.4, 11.03], "In10": [6.62, 4.74, 10.38], "In11": [10.27, 2.87, 4.94], "In12": [2.03, 4.19, 6.14], "In13": [7.79, 0.8, 4.27], "In14": [5.88, 9.59, 2.87], "In15": [7.46, 8.31, 5.59], "In16": [10.37, 0.81, 7.76], "In17": [8.93, 3.39, 1.87], "In18": [9.41, 5.43, 7.63], "In19": [0.04, 0.72, 2.55], "In20": [10.26, 8.63, 7.57], "In21": [7.61, 4.67, 4.9], "In22": [3.17, 10.27, 1.17], "In23": [5.38, -0.2, 6.3], "In24": [1.41, 6.4, 8.99], "In25": [2.42, 9.97, 8.76], "In26": [5.77, 4.24, 2.2], "In27": [1.27, 4.18, 2.99], "In28": [5.88, 1.47, 0.74], "In29": [9.35, 2.78, 10.25], "In30": [10.54, 6.9, 4.77], "In31": [8.58, 10.85, 1.21], "In32": [5.67, 8.15, 8.27], "In33": [0.11, 8.11, 2.44], "In34": [7.49, 10.87, 8.99], "In35": [2.67, 9.39, 4.57], "In36": [10.71, 10.42, 4.84], "In37": [3.27, 1.39, 3.31], "In38": [5.89, 9.52, -0.27], "In39": [2.15, 0.8, 6.39], "In40": [2.9, 4.56, 11.06], "In41": [4.92, 3.01, 5.35], "O42": [6.7, 10.21, 4.72], "O43": [1.82, 8.74, 1.4], "O44": [0.97, 8.45, 9.26], "O45": [10.6, 10.17, 0.95], "O46": [9.93, 4.34, 0.31], "O47": [9.5, 8.92, 5.66], "O48": [8.37, 2.82, 3.85], "O49": [9.68, 10.19, 8.94], "O50": [6.86, 9.66, 7.29], "O51": [3.96, 1.11, 5.29], "O52": [8.23, 4.2, 9.09], "O53": [4.55, 5.49, 1.16], "O54": [7.71, 6.32, 0.2], "O55": [0.66, 10.52, 7.33], "O56": [10.6, 7.63, -0.2], "O57": [1.55, 10.74, 10.7], "O58": [6.84, 0.37, 2.34], "O59": [4.86, 2.38, 2.39], "O60": [2.57, 0.8, 8.45], "O61": [7.72, 5.04, 2.74], "O62": [6.73, 0.17, 10.93], "O63": [2.75, 3.33, 4.2], "O64": [5.63, 3.45, 9.09], "O65": [1.21, 6.13, 2.27], "O66": [6.93, 8.95, 9.85], "O67": [3.42, 7.65, 3.67], "O68": [1.97, 0.9, 1.71], "O69": [6.42, 7.64, 3.71], "O70": [8.74, 7.32, 8.28], "O71": [9.57, 11.17, 3.2], "O72": [7.42, 9.04, 1.39], "O73": [0.33, 4.84, 4.98], "O74": [9.01, 3.77, 6.41], "O75": [10.92, 2.77, 2.84], "O76": [11.05, 2.01, 9.34], "O77": [1.33, 0.1, 4.44], "O78": [5.76, 7.34, 6.39], "O79": [4.69, 11.21, 0.14], "O80": [4.67, 8.66, 1.22], "O81": [0.08, 6.66, 7.31], "O82": [2.88, 4.98, 8.99], "O83": [5.43, 4.7, 4.19], "O84": [6.99, 3.3, 0.66], "O85": [9.53, 1.6, 0.71], "O86": [5.79, 12.0, 8.19], "O87": [5.74, 6.25, 9.14], "O88": [3.49, 2.55, 10.79], "O89": [9.59, 0.9, 5.74], "O90": [1.75, 3.68, 0.8], "O91": [9.65, 7.33, 2.91], "O92": [4.15, 9.03, 9.37], "O93": [0.89, 2.47, 6.62], "O94": [6.27, 4.3, 6.54], "O95": [0.7, 8.58, 4.52], "O96": [3.92, 10.51, 3.19], "O97": [3.43, 9.99, 6.46], "O98": [1.84, 6.4, 11.13], "O99": [6.57, 1.68, 5.75], "O100": [8.49, 1.46, 8.64], "O101": [3.35, 5.79, 6.27], "O102": [3.7, 3.16, 7.07], "O103": [-0.19, 5.17, 9.62], "O104": [8.58, 6.38, 5.56], "Ge105": [8.24, 7.45, 10.25]}}, "gap_in_hse06_ev": 2.21, "gap_in_r2scan_ev": 1.24, "levels": [{"charges": "+1/0", "above_valence_edge_in_hse06_ev": null, "below_conduction_edge_in_hse06_ev": null, "notes_on_hse06": ["Here there is no value, as a carrier is spread over the cell at charge 0."]}, {"charges": "0/−1", "above_valence_edge_in_hse06_ev": null, "below_conduction_edge_in_hse06_ev": null, "notes_on_hse06": ["Here there is no value, as a carrier is spread over the cell at charge 0 and −1."]}], "states_in_hse06": [{"charge": "+1", "unpaired_electrons": 0, "lowest_of_the_charges_tried_at_fermi_levels": "throughout the gap", "formation_energy_in_r2scan_ev": -2.36, "correction_included_in_hse06_ev": 0.05, "bonds_of_the_added_Ge": "O at 1.76, O at 1.77, O at 1.77, O at 1.78 Å", "unpaired_electrons_tried_in_either_method": [0], "starts": {"HSE06": 1, "r²SCAN": 6}, "largest_force_ev_per_angstrom": 0.022, "relaxed_positions_of_atoms_that_moved_over_0.15_angstrom": {"O54": [8.0, 6.43, -0.03], "O56": [10.4, 7.72, -0.33], "O66": [7.13, 8.82, 9.96], "O70": [8.73, 7.24, 8.55]}}, {"charge": "0", "unpaired_electrons": 1, "carriers": "some spread over the cell", "bonds_of_the_added_Ge": "O at 1.76, O at 1.77, O at 1.77, O at 1.78 Å", "atoms_with_most_spin": [{"atom": "In35", "spin": 0.02, "from_the_added_atom_angstrom": 7.4, "bonds": "O at 2.11, O at 2.11, O at 2.14, O at 2.18, O at 2.30 Å"}], "unpaired_electrons_tried_in_either_method": [1], "starts": {"HSE06": 2, "r²SCAN": 11}, "largest_force_ev_per_angstrom": 0.021, "relaxed_positions_of_atoms_that_moved_over_0.15_angstrom": {"O54": [8.0, 6.43, -0.03], "O56": [10.41, 7.72, -0.34], "O66": [7.13, 8.82, 9.96], "O70": [8.73, 7.24, 8.55]}}, {"charge": "−1", "unpaired_electrons": 0, "carriers": "some spread over the cell", "bonds_of_the_added_Ge": "O at 1.76, O at 1.77, O at 1.77, O at 1.78 Å", "other_minima": [{"uncorrected_energy_over_this_in_hse06_ev": 0.84, "unpaired_electrons": 0, "carriers": "on or beside the defect"}], "unpaired_electrons_tried_in_either_method": [0, 2], "starts": {"HSE06": 2, "r²SCAN": 19}, "largest_force_ev_per_angstrom": 0.051, "relaxed_positions_of_atoms_that_moved_over_0.15_angstrom": {"O54": [8.0, 6.43, -0.02], "O56": [10.41, 7.71, -0.35], "O66": [7.13, 8.83, 9.96], "O70": [8.74, 7.23, 8.55]}}]}